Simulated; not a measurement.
{"formula": "Sr5Zn2In", "space_group": "I4/mcm", "property": "magnetic ground state among collinear orders", "method": {"name": "r²SCAN", "program": "dft", "known_error": "On metals with no moment on V to Ni or in an f shell in our tests, it told rightly whether a magnet has a net moment or is an antiferromagnet in 4 of 7, gave moments to 7 of 18 that have no magnetic order, and made weak magnets' moments several times too large. Its competing phases and elements may have used any of our builds. Put on one zero, their energies agreed within 0.13 meV per atom in nine of ten, but about one magnetic run in fifty ended in another state."}, "notes": ["The moments are spins alone, and a site's is that within a sphere whose radius is about 0.4 of its atom's shortest bond.", "The polarisation is averaged over about 0.1 eV."], "caution": "Some of these results are doubtful; see the notes after them.", "values": {"magnetic_order": "ferromagnetic", "kind_of_order_is_decided_in_this_method": false, "net_moment_μB_per_formula_unit": 0.27, "magnetisation_T": 0.011, "site_moments_μB": {"In": -0.1}, "spin_polarisation_at_fermi_level_percent": 30, "list_of_orders": [{"order": "parallel spins", "energy_meV_per_magnetic_atom": 0}, {"order": "no moments", "energy_meV_per_magnetic_atom": 22}]}, "structure": {"cell": {"a": 8.35, "c": 16.99}, "sites": [["Sr", "4c", 0, 0, 0], ["Sr", "16l", 0.1797, 0.6797, 0.1454], ["Zn", "8h", 0.3967, 0.8967, 0], ["In", "4a", 0, 0, 0.25]], "relaxed_in": "r²SCAN", "starting_structure": "a calculated one from the Alexandria database"}, "ground_state": {"method": "r²SCAN", "program": "dft", "energy_above_hull_meV_per_atom": 0}, "notes_on_the_results": {"notes": ["By their coarse meshes of k-points, the list's energies can be several meV off.", "The magnetic order is undecided, since no order with opposed spins was tried. The values are for parallel spins. DFT often gives a metal weak moments that the real one lacks, so this one's may not be real.", "This is the lowest state found from two collinear starts. The list's distances and energies, per In, are from rougher runs with fewer k-points, on the structure relaxed from parallel spins. With the two compared states relaxed and with the full k-points, the best other state lies 20 meV per In higher."]}}